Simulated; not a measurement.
{"material": "amorphous SiO₂/largely crystalline HfO₂ with an oxide layer of 75% P and 25% Al", "family": "dipole layers between amorphous silica and largely crystalline hafnia", "design": {"dopant": "P", "codopant": "Al", "share": 25}, "added_cations_1e14_per_cm2": {"Al": 1.81, "P": 5.44}, "method": "Learned potentials made this structure. NEP89 quenched the two films, and PET-MAD relaxed them, and then, with every mass set to 25 u, melted the middle of the stack at 5000 K, held it at 3200 K for 4.5 ps, cooled it to 1400 K in 9 ps and then to 100 K, and relaxed it. r²SCAN at 500 eV (PAW, Γ point, dipole correction) then relaxed it for up to 12 steps, towards 0.12 eV/Å. Atoms tagged 0 stayed where the potentials put them, and those tagged 2 moved as one body. The undoped stacks' and crystalline oxides' values were calculated beforehand in the DFT code, with the same PAW files. A threshold shift is the vacuum step of a blank, which is the same stack with a layer of HfO₂, less this stack's. In trials with P alone, no chain of bonds joined the silica to the hafnia in 3 of 16 cells. The shift of such a cell is that of two separate faces with the oxide between them, and not of a bonded gate stack.", "check_against_measurements": "This method missed its check: for six elements, differences between mean shifts were 0.32 V off, where 0.25 was allowed and predicting no change gives 0.44. That supports a large change's direction, and not its size. The other quantities are unchecked. Measured with Al alone, in other stacks: +40 mV for each 10¹⁴/cm² (Suarez-Segovia et al., IEEE Electron Device Letters), and +0.12 V for 0.56 nm of its oxide (Zheng et al., IEEE Transactions on Electron Devices, 2022). No measured shift was compared for P.", "limits": "There is no silicon channel, gate metal or fixed charge, and the layer was put at the interface by hand. The potentials have no explicit long-range electrostatics. PET-MAD's energies favour large dipoles more than r²SCAN's do, so it probably exaggerates differences between layers. The slab's free faces can set its gap. The melt's height is fixed by an assumed volume for each oxide, which the added thickness mostly repeats.", "note": "This is one small glass. Its step scatters from glass to glass by 0.6 to 1.2 V, depending on the layer, so only the mean of many is a prediction. A state's shares are as the DFT code divides it among the atoms, and another division would give other shares.", "zero_of_the_shifts": "The blank only adds HfO₂ to HfO₂, which should shift nothing, yet its vacuum step lies 0.26 ± 0.05 V from that of the stack with no layer, for an unknown cause. So the zero of these shifts is unsure by about that much, and those from the blank were mostly more negative than the measured ones.", "threshold_shift_of_all_cells_V": {"mean": -0.291, "standard_error": 0.093, "cells": 126, "mean_from_the_stack_with_no_layer": -0.027}, "r2SCAN": {"vacuum_step_hafnia_less_silica_eV": -3.441, "slab_gap_eV": 1.988, "highest_filled_state_shares": {"Si": 0.05, "O": 0.95, "Hf": 0.0, "Al": 0.0, "P": 0.0}, "lowest_empty_state_shares": {"Si": 0.0, "O": 0.44, "Hf": 0.55, "Al": 0.0, "P": 0.0}, "threshold_shift_V": 1.897, "largest_force_left_eV_per_angstrom": 0.118, "dopants": {"Al": {"effective_coordination_number": 4.11, "oxygen_bond_angstrom": 1.783, "share_of_its_oxygens_on_Si": 0.33, "share_of_its_oxygens_on_Hf": 0.22}, "P": {"effective_coordination_number": 3.88, "oxygen_bond_angstrom": 1.535, "share_of_its_oxygens_on_Si": 0.14, "share_of_its_oxygens_on_Hf": 0.59}}, "Si_O_Si_bridges": 46, "oxygens_on_one_Si": 5, "O_O_bonds": 0}, "structure_from_the_learned_potentials": {"cell_angstrom": [10.5, 10.5, 30.0], "elements": "Si O Si Si Si O O O O Si O O Si O O O O O Si O O Si O O Si Si O Si O Si O O O O Si O O Si O Si O O O Si Si O Si Si Si O Si O O O Si O O O O O O O O Si O O O O O Si O O Hf O Hf O O O O O O Hf O O O Hf Hf O Hf O O Hf Hf Hf O O Hf O Hf O O Hf Hf Hf O Hf O O O Hf O O Hf Hf Hf O O O O O O Hf O O Hf O O O O O O O O O O Hf O O Hf Hf O O O O Al O O O P P O P P O O O O P O O O O O O O Al O P O O", "tags": "00001001110001000001110011011001110110111000011011000011100110111100100022121212221221212222211121112112212222112212212112211122222111111211111111111111111111111111111111", "positions_angstrom": [[8.664, 9.329, 6.343], [10.185, 8.838, 6.282], [7.684, 6.596, 6.196], [7.259, 2.282, 8.622], [8.014, 8.525, 11.806], [2.057, 10.131, 6.264], [5.978, 1.662, 7.829], [2.736, 5.107, 11.248], [4.282, 1.451, 14.952], [2.859, 2.318, 9.395], [9.453, 3.037, 5.35], [3.985, 9.291, 7.74], [4.941, 5.082, 6.37], [10.109, 10.304, 9.859], [10.035, 4.465, 7.599], [1.264, 8.725, 8.328], [8.048, 9.364, 7.864], [1.68, 3.224, 8.396], [7.469, 8.053, 8.663], [3.453, 10.146, 12.614], [3.631, 7.312, 9.754], [2.088, 10.217, 13.452], [6.226, 5.941, 5.853], [8.746, 0.332, 5.733], [5.274, 4.4, 9.303], [3.898, 6.253, 10.987], [8.416, 2.32, 7.507], [9.036, 0.653, 10.751], [4.056, 3.406, 9.32], [5.539, 1.998, 6.283], [4.389, 0.881, 6.012], [5.97, 9.759, 15.036], [0.567, 7.974, 10.739], [7.938, 1.425, 9.847], [3.386, 0.126, 7.054], [1.795, 2.617, 10.682], [0.46, 4.892, 10.063], [2.026, 5.938, 6.217], [8.238, 10.118, 11.736], [3.596, 10.439, 10.988], [6.744, 3.696, 9.221], [6.88, 1.986, 5.36], [7.811, 8.13, 5.595], [4.512, 8.522, 9.041], [0.859, 4.606, 8.513], [9.807, 1.654, 11.785], [0.329, 2.269, 12.862], [1.22, 8.806, 6.707], [1.451, 4.133, 11.11], [5.24, 5.42, 10.571], [9.922, 4.499, 5.97], [8.8, 5.603, 5.574], [1.813, 5.718, 7.818], [5.887, 7.891, 8.522], [0.363, 7.78, 12.339], [0.786, 3.786, 12.555], [3.835, 1.437, 10.608], [4.932, 5.23, 7.973], [3.539, 5.602, 5.751], [2.133, 9.991, 10.446], [1.428, 1.193, 13.403], [0.9, 5.006, 5.454], [4.755, 9.517, 10.311], [0.877, 9.256, 9.801], [7.776, 8.025, 10.277], [9.237, 7.733, 12.496], [4.967, 3.49, 6.059], [1.839, 7.519, 5.964], [0.967, 9.118, 13.115], [8.409, 1.913, 5.936], [7.998, 6.759, 7.811], [3.024, 1.074, 8.297], [6.191, 5.26, 23.124], [7.303, 3.51, 22.834], [4.391, 0.217, 16.632], [10.024, 0.008, 22.636], [3.68, 2.047, 20.071], [7.634, 1.761, 24.648], [7.737, 9.813, 17.423], [4.825, 1.758, 24.6], [10.023, 3.503, 22.632], [3.527, 0.007, 24.223], [3.006, 7.34, 19.532], [2.055, 0.007, 22.831], [7.305, 0.012, 22.834], [1.547, 8.785, 19.112], [0.94, 1.757, 23.113], [6.017, 1.535, 16.574], [0.941, 8.757, 23.116], [2.383, 8.758, 24.646], [2.382, 1.76, 24.639], [8.779, 3.507, 24.221], [0.941, 5.256, 23.114], [8.329, 3.58, 19.676], [0.839, 1.462, 20.978], [5.97, 1.708, 21.053], [6.192, 8.762, 23.122], [4.078, 8.54, 16.567], [9.735, 6.987, 20.599], [5.373, 10.318, 18.64], [4.775, 0.01, 22.64], [4.797, 6.837, 20.423], [6.915, 9.002, 18.958], [8.778, 0.01, 24.223], [7.636, 5.258, 24.65], [1.882, 5.576, 19.298], [10.077, 1.758, 24.593], [4.826, 5.259, 24.599], [2.053, 7.007, 22.832], [6.189, 1.761, 23.123], [0.428, 10.493, 18.875], [5.861, 7.337, 18.437], [3.528, 7.006, 24.224], [3.525, 3.507, 24.223], [9.805, 0.151, 20.574], [10.022, 7.006, 22.632], [4.825, 8.757, 24.596], [0.585, 8.766, 20.966], [2.382, 5.257, 24.645], [9.475, 3.958, 18.049], [5.945, 5.35, 21.042], [8.781, 7.008, 24.224], [7.635, 8.764, 24.65], [8.677, 1.68, 20.142], [5.066, 3.512, 20.472], [1.083, 5.151, 17.322], [4.774, 7.008, 22.639], [10.077, 5.256, 24.589], [4.774, 3.508, 22.641], [2.054, 3.509, 22.828], [10.077, 8.753, 24.592], [6.796, 1.777, 14.292], [3.719, 4.99, 19.915], [5.683, 8.753, 20.798], [6.5, 3.573, 19.125], [4.673, 0.222, 20.523], [8.613, 5.418, 20.367], [7.303, 7.011, 22.84], [1.963, 1.404, 19.278], [7.788, 0.356, 15.768], [1.257, 3.339, 18.861], [8.559, 8.784, 20.134], [3.234, 4.811, 14.507], [2.848, 10.08, 20.032], [2.693, 6.227, 13.531], [4.512, 5.673, 16.508], [6.754, 8.292, 12.949], [9.947, 0.528, 15.57], [2.616, 8.469, 15.883], [5.625, 2.165, 15.145], [5.382, 3.71, 15.217], [6.832, 8.578, 14.482], [9.869, 2.042, 15.642], [8.244, 9.097, 14.77], [3.917, 6.892, 12.471], [0.535, 2.722, 16.517], [0.412, 7.088, 18.974], [0.43, 3.832, 17.633], [1.076, 6.501, 12.947], [0.854, 5.51, 20.935], [8.533, 2.306, 16.294], [2.847, 0.741, 17.58], [3.344, 3.494, 16.739], [9.98, 2.671, 14.26], [6.412, 7.356, 15.33], [5.315, 7.158, 16.708], [2.618, 9.828, 15.077], [3.976, 4.412, 15.78], [1.647, 8.517, 17.027], [2.571, 7.288, 14.999]]}, "structure_after_r2SCAN": {"cell_angstrom": [10.5, 10.5, 30.0], "elements": "Si O Si Si Si O O O O Si O O Si O O O O O Si O O Si O O Si Si O Si O Si O O O O Si O O Si O Si O O O Si Si O Si Si Si O Si O O O Si O O O O O O O O Si O O O O O Si O O Hf O Hf O O O O O O Hf O O O Hf Hf O Hf O O Hf Hf Hf O O Hf O Hf O O Hf Hf Hf O Hf O O O Hf O O Hf Hf Hf O O O O O O Hf O O Hf O O O O O O O O O O Hf O O Hf Hf O O O O Al O O O P P O P P O O O O P O O O O O O O Al O P O O", "tags": "00001001110001000001110011011001110110111000011011000011100110111100100022121212221221212222211121112112212222112212212112211122222111111211111111111111111111111111111111", "positions_angstrom": [[8.664, 9.329, 6.343], [10.185, 8.838, 6.282], [7.684, 6.596, 6.196], [7.259, 2.282, 8.622], [7.987, 8.589, 11.766], [2.057, 10.131, 6.264], [5.978, 1.662, 7.829], [2.759, 5.225, 11.459], [4.086, 1.71, 14.664], [2.864, 2.348, 9.379], [9.453, 3.037, 5.35], [3.985, 9.291, 7.74], [4.941, 5.082, 6.37], [10.111, 10.399, 9.751], [10.035, 4.465, 7.599], [1.264, 8.725, 8.328], [8.048, 9.364, 7.864], [1.68, 3.224, 8.396], [7.469, 8.053, 8.663], [3.388, 10.226, 12.547], [3.618, 7.311, 9.731], [1.978, 10.348, 13.285], [6.226, 5.941, 5.853], [8.746, 0.332, 5.733], [5.283, 4.418, 9.302], [3.969, 6.322, 10.982], [8.416, 2.32, 7.507], [9.036, 0.695, 10.67], [4.018, 3.489, 9.384], [5.539, 1.998, 6.283], [4.389, 0.881, 6.012], [5.774, 9.938, 14.815], [0.416, 8.075, 10.698], [7.867, 1.402, 9.839], [3.386, 0.126, 7.054], [1.852, 2.708, 10.726], [0.544, 4.968, 10.063], [2.026, 5.938, 6.217], [8.316, 10.162, 11.71], [3.581, 10.468, 10.923], [6.744, 3.696, 9.231], [6.88, 1.986, 5.36], [7.811, 8.13, 5.595], [4.512, 8.522, 9.041], [0.859, 4.606, 8.513], [9.79, 1.776, 11.62], [0.256, 2.39, 12.728], [1.22, 8.806, 6.707], [1.504, 4.22, 11.129], [5.27, 5.447, 10.575], [9.922, 4.499, 5.97], [8.8, 5.603, 5.574], [1.813, 5.718, 7.818], [5.887, 7.891, 8.522], [0.257, 7.878, 12.292], [0.749, 3.905, 12.532], [3.848, 1.459, 10.558], [4.932, 5.23, 7.973], [3.539, 5.602, 5.751], [2.098, 10.018, 10.43], [1.328, 1.323, 13.326], [0.9, 5.006, 5.454], [4.742, 9.512, 10.313], [0.838, 9.315, 9.751], [7.775, 8.049, 10.266], [9.148, 7.779, 12.532], [4.967, 3.49, 6.059], [1.839, 7.519, 5.964], [0.843, 9.249, 13.026], [8.409, 1.913, 5.936], [7.998, 6.759, 7.811], [3.024, 1.074, 8.297], [5.817, 5.657, 22.695], [6.929, 3.907, 22.405], [4.109, 0.431, 16.311], [9.65, 0.405, 22.207], [3.34, 2.434, 19.61], [7.259, 2.158, 24.219], [7.51, 10.147, 17.244], [4.45, 2.154, 24.171], [9.649, 3.9, 22.203], [3.153, 0.404, 23.794], [2.68, 7.75, 19.151], [1.681, 0.404, 22.402], [6.93, 0.409, 22.405], [1.241, 9.208, 18.68], [0.565, 2.154, 22.684], [5.786, 1.713, 16.331], [0.567, 9.154, 22.687], [2.009, 9.155, 24.216], [2.008, 2.157, 24.21], [8.405, 3.904, 23.792], [0.567, 5.653, 22.685], [8.014, 4.0, 19.135], [0.506, 1.842, 20.542], [5.61, 2.106, 20.626], [5.818, 9.158, 22.693], [3.885, 8.725, 16.408], [9.401, 7.388, 20.17], [5.033, 10.587, 18.285], [4.401, 0.407, 22.211], [4.446, 7.2, 20.036], [6.581, 9.308, 18.683], [8.404, 0.407, 23.794], [7.261, 5.656, 24.221], [1.544, 6.009, 18.901], [9.703, 2.155, 24.163], [4.451, 5.656, 24.17], [1.679, 7.404, 22.403], [5.815, 2.158, 22.694], [0.073, 10.879, 18.447], [5.614, 7.596, 18.193], [3.153, 7.404, 23.795], [3.151, 3.904, 23.794], [9.461, 0.558, 20.133], [9.648, 7.403, 22.203], [4.451, 9.154, 24.166], [0.26, 9.157, 20.539], [2.008, 5.654, 24.216], [9.198, 4.45, 17.539], [5.605, 5.712, 20.628], [8.407, 7.405, 23.795], [7.261, 9.161, 24.22], [8.377, 2.128, 19.698], [4.729, 3.895, 20.008], [0.904, 5.486, 16.874], [4.4, 7.405, 22.21], [9.703, 5.653, 24.16], [4.4, 3.905, 22.211], [1.68, 3.906, 22.398], [9.703, 9.15, 24.163], [6.618, 2.003, 14.07], [3.36, 5.398, 19.558], [5.345, 9.145, 20.462], [6.168, 3.975, 18.668], [4.302, 0.613, 20.11], [8.288, 5.809, 19.895], [6.929, 7.408, 22.41], [1.618, 1.808, 18.827], [7.576, 0.574, 15.538], [0.882, 3.781, 18.556], [8.214, 9.17, 19.855], [3.045, 4.895, 14.408], [2.47, 10.499, 19.701], [2.647, 6.252, 13.284], [4.306, 5.828, 16.394], [6.651, 8.424, 12.817], [9.771, 0.714, 15.454], [2.486, 8.587, 15.625], [5.441, 2.377, 14.916], [5.23, 3.918, 15.09], [6.666, 8.748, 14.33], [9.664, 2.221, 15.445], [8.064, 9.266, 14.67], [3.991, 7.021, 12.435], [0.323, 2.984, 16.281], [0.075, 7.492, 18.559], [0.169, 4.231, 17.243], [1.0, 6.62, 12.878], [0.512, 5.922, 20.531], [8.332, 2.514, 16.095], [2.517, 0.854, 17.268], [3.214, 3.617, 16.649], [9.759, 2.77, 14.04], [6.228, 7.537, 15.18], [5.084, 7.334, 16.485], [2.517, 9.988, 14.896], [3.811, 4.55, 15.668], [1.414, 8.617, 16.668], [2.594, 7.428, 14.737]]}, "run_times": ["melt and quench of 2 cells with the learned potential PET-MAD, 64 runs (170 atoms): 2,314 to 6,516 s each on 4 vCPUs (AMD EPYC, Intel Xeon).", "r²SCAN relaxation, 128 runs (170 atoms): 113 to 1,440 s each on 16 vCPUs (AMD EPYC, Intel Xeon).", "HSE06 single point, 3 runs (170 atoms): 576 to 967 s each on 16 vCPUs (AMD EPYC, Intel Xeon)."]}